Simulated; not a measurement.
{"formula": "SrMn2Sb2", "space_group": "P-3m1", "property": "effective masses", "method": {"name": "r²SCAN+rVV10 without spin–orbit coupling or phonons, as the bare bands' conductivity masses, averaged over each edge's carriers at 300 K", "program": "The DFT code and BoltzTraP2 26.3.1", "known_error": "We have no test on magnets, whose masses depend strongly on the functional."}, "notes": ["A carrier's mass is the harmonic mean over directions.", "The distance to the next band is the least at one k-point, among the states within 0.1 eV of the edge.", "Spin–orbit coupling on its heavy atoms can change the masses markedly.", "Spin–orbit coupling splits a degenerate valence top, and can make the holes' density-of-states mass lighter.", "The moments are held in their order, which a real crystal may have lost at 300 K. Another order, even of nearly the same energy, can halve or double a heavy mass.", "The remaining notes are on the crystal's structure and ground state.", "Without a U, the gap in r²SCAN+rVV10 of a compound with moments on an open d shell can be several times too narrow.", "With spin–orbit coupling a gap in r²SCAN+rVV10 is usually too narrow, so it needn't be nearer the real one than the gap without.", "r²SCAN+rVV10 can choose the wrong magnetic order, or give one to a crystal that really has none."], "caution": "Some of these results are doubtful; see the notes after them.", "structure": {"cell": {"a": 4.563, "c": 7.708}, "sites": [["Sr", "1a", 0, 0, 0], ["Mn", "2d", "1/3", "2/3", 0.3828], ["Sb", "2d", "1/3", "2/3", 0.7342]], "relaxed_in": "r²SCAN+rVV10", "starting_structure": "a calculated one from the Materials Project"}, "values": {"electron_mass_mₑ": 0.78, "electron_masses_by_direction_mₑ": {"in the ab plane": 0.66, "along c": 1.2}, "electron_density_of_states_mass_mₑ": 2.1, "effective_density_of_conduction_states_at_300_K_per_cm3": 7.8e+19, "conduction_bottom_at": "M", "distance_to_the_next_conduction_band_of_its_spin_eV": 0.77, "hole_mass_mₑ": 0.42, "hole_masses_by_direction_mₑ": {"in the ab plane": 0.31, "along c": 1.4}, "hole_density_of_states_mass_mₑ": 0.83, "effective_density_of_valence_states_at_300_K_per_cm3": 1.9e+19, "valence_top_at": "Γ", "distance_to_the_next_valence_band_of_its_spin_eV": 0.0}, "ground_state": {"method": "r²SCAN+rVV10", "program": "dft", "energy_above_hull_meV_per_atom": 0, "magnetic_order": "antiferromagnetic"}, "notes_on_the_results": {"notes": ["Two bands of one spin meet at the valence top.", "The gap of these bands, 0.38 eV, is well under HSE06's, 0.87, so their edges may be other states than the real ones, or have other shapes.", "The real crystal may be a metal, without these band edges."]}, "run_times": {"this_property": ["r²SCAN+rVV10 single point with band energies, 6 runs (5 atoms, 384 k-points, spin-polarised): from 12 s (bands at 54 k-points) to 16 s (bands at 256 k-points) on 16 vCPUs (AMD EPYC), summing to 85 s.", "BoltzTraP2, band interpolation and Boltzmann transport (5 atoms, 6 bands, 772 irreducible k-points): 37 s on 4 vCPUs (AMD EPYC).", "Together these used 25 vCPU-minutes."]}}